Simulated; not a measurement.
{"material": "amorphous In₆₃Ga₂₉Sn₈ oxide", "family": "amorphous oxide semiconductors", "design": {"base": "In", "second": "Ga", "second_percent": 29, "third": "Sn", "third_percent": 8, "fourth": null, "fourth_percent": 0}, "nominal_atomic_percent": {"Ga": 11.42, "In": 24.8, "O": 60.63, "Sn": 3.15}, "method": "The learned potential PET-MAD-S 1.6 cooled 6 melts of about 100 atoms (starting temperature 3400 to 3900 K) at 75 to 230 K/ps, with its pressure corrected to DFT's, to 45% of their starting temperature, and then to 300 K in a few ps. r²SCAN+rVV10 then relaxed each glass's atoms and volume at 0 K. Springs kept the hot anions from pairing. So fast a quench leaves more disorder than a real glass has, and the composition may really crystallise or unmix. VASP then calculated the cells in r²SCAN+rVV10 at one k-point, without spin. A cell counts as relaxed if no force is over 0.15 eV/Å. A learned potential proposes how the ions follow a strain or a field, and directions in which it slides are pinned. That can leave one cell's modulus a fifth too high. The moduli are Voigt's averages, an upper bound. Neighbours are counted within 1.32 times the cation's usual distance to its three nearest anions, and their means are over the cations. The mean bond length averages each kind of bond's median. The formation energy is from the elements' crystals and molecules, whose runs had their own cutoff and k-meshes, with no correction. The electrons' responses are plain r²SCAN's. ε∞ is from our DFT code, by perturbation theory on a 3×3×3 mesh, with the cells as VASP had relaxed them. The ions' part of κ is VASP's, with Born charges from a finite field at one k-point. The spectrum is VASP's, of independent electrons on a 3×3×3 mesh, with the empty bands raised by HSE06's shift. Tauc's line is fitted where α is 30,000 to 200,000 per cm, and no gap is given where it ends well below the cells' lowest transitions. The index is at 633 nm, from our DFT code's ε∞, with that spectrum's dispersion.", "check_against_measurements": {"summary": "Against measurements on dense films and bulk glasses of oxides and oxynitrides, this method's mean error, and its root-mean-square error in a change, were: density 1% low and 5% (45 cases); Young's modulus 18% low and 21% (29 cases); index 1% high and 3% (34 cases); dielectric constant κ 3% low and 37% (76 cases); Tauc gap 13% low and 23% (31 cases, and 1 with no value). Over amorphous materials of all sorts, they were 1% high and 2% for 50 bond lengths, and 1% high and 13% for 53 coordination numbers. No formation energy or thermal conductivity was compared. Those cases had ε∞ from VASP's finite field at one k-point, so the index and κ with our DFT code's ε∞ haven't been compared with measurements.", "properties": {"density": {"bar": "met", "least_change_taken_as_resolved": "12%"}, "Young's modulus": {"bar": "missed, with an error in a change of 21% (23% among films), against a bar of 11% and 64% for predicting no change", "least_change_taken_as_resolved": "26%"}, "refractive index": {"bar": "missed, with an error in a change of 4.1% among films, against a bar of 3.5% and 19% for predicting no change", "least_change_taken_as_resolved": "7%"}, "dielectric constant κ": {"bar": "missed, with an error in a change of 37% (45% among films), against a bar of 15% and 90% for predicting no change", "least_change_taken_as_resolved": "57%"}, "mean bond length": {"bar": "missed, with an error in a change of 2.7% among films, against a bar of 2% and 22% for predicting no change", "least_change_taken_as_resolved": "4%"}, "mean coordination number": {"bar": "missed, with an error in a change of 13% (15% among films), against a bar of 10% and 69% for predicting no change", "least_change_taken_as_resolved": "17%"}}}, "density_g_per_cm3": {"mean": 6.44, "standard_error": 0.026, "cells": 6}, "youngs_modulus_gpa": {"mean": 113.34, "standard_error": 3.683, "cells": 6}, "refractive_index": {"mean": 2.123, "standard_error": 0.008, "cells": 4}, "static_dielectric_constant": {"mean": 14.451, "standard_error": 0.478, "cells": 4}, "mean_coordination": {"mean": 5.4, "standard_error": 0.03, "cells": 6}, "mean_bond_length_angstrom": {"mean": 2.087, "standard_error": 0.002, "cells": 6}, "formation_energy_ev_per_atom": {"mean": -1.839, "standard_error": 0.005, "cells": 6}, "reuss_lower_bound_on_youngs_modulus_gpa": 104.13, "neighbours": {"Ga": {"O": {"number": 4.632, "median_distance_angstrom": 1.9}}, "In": {"O": {"number": 5.689, "median_distance_angstrom": 2.158}}, "O": {"Ga": {"number": 0.87, "median_distance_angstrom": 1.9}, "In": {"number": 2.326, "median_distance_angstrom": 2.158}, "Sn": {"number": 0.309, "median_distance_angstrom": 2.071}}, "Sn": {"O": {"number": 5.895, "median_distance_angstrom": 2.071}}}, "notes_on_the_results": {"remarks": ["1 of the 6 melts showed Bragg peaks at first, and ended amorphous only when cooled again, faster.", "HSE06's highest filled and lowest empty levels at Γ, which may be a defect's, lie 1.91, 2.50, 2.33, 2.33 eV apart in the cells. It puts the six levels on each side of the gap 1.09 eV further apart, on average, than r²SCAN does.", "No Tauc gap is given, since the fitted line ends below the cells' lowest transitions.", "The cells' own indices are 2.142, 2.128, 2.110, 2.113, and those cells' mean density is 6.458 g/cm³.", "These cells' mean spectrum absorbs at the index's wavelength (α is about 1,000 cm⁻¹), so that figure is the real part."]}, "run_times": ["melt and quench on the learned potential PET-MAD-S 1.6, 6 runs (99 to 102 atoms): 10,693 to 14,836 s each on 4 vCPUs (AMD EPYC).", "r²SCAN response to a field in our DFT code, 4 runs (99 atoms): 27 to 30 s each on one H100."]}